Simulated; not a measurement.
{"formula": "LaZn3P3", "space_group": "Pnma", "property": "spin–orbit splittings at the band edges", "method": {"name": "r²SCAN with spin–orbit coupling", "program": "dft", "known_error": "In our tests on 11 semiconductors with no atom heavier than tellurium, r²SCAN's split-off energies were typically 5% under the measured ones (in Carrier and Wei, arXiv:cond-mat/0403409), while its gaps are usually too narrow, and its spin splittings have had only one test against measurement (Sakano et al., arXiv:1205.3005)."}, "notes": ["The bands, and so the gap, were made self-consistent with spin–orbit coupling, with no atom moved.", "The crystal has an inversion, which with time reversal keeps every level twofold, so no band's spins are split.", "Coordinates of k are in the reciprocal axes of the conventional cell."], "caution": "The crystal's structure or ground state is in some doubt; see the notes after the results.", "values": {"r²SCAN_gap_without_the_coupling_eV": 0.38, "r²SCAN_gap_with_the_coupling_eV": 0.37, "valence_top_at": "Γ", "conduction_bottom_at": "near k = (0.46, 0, 0)", "valence_spin_splitting_meV": 0, "valence_spin_splitting_coefficient_α_eV_Å": 0, "conduction_spin_splitting_meV": 0, "conduction_spin_splitting_coefficient_α_eV_Å": 0}, "measured": ["Measured on LaZn3P3 (hexagonal ScAl3C3-type, P63/mmc): band gap 0.4 eV (powder, UV-Vis diffuse reflectance)."], "structure": {"cell": {"a": 12.206, "b": 3.972, "c": 11.276}, "sites": [["La", "4c", 0.1597, 0.25, 0.0624], ["Zn", "4c", 0.052, 0.25, 0.7647], ["Zn", "4c", 0.2193, 0.25, 0.3487], ["Zn", "4c", 0.4319, 0.25, 0.965], ["P", "4c", 0.1361, 0.25, 0.5652], ["P", "4c", 0.3557, 0.25, 0.7658], ["P", "4c", 0.4111, 0.25, 0.3796]], "relaxed_in": "r²SCAN", "starting_structure": "a guess, made by putting other elements into another crystal's structure, and relaxing or resizing it with learned potentials"}, "ground_state": {"method": "r²SCAN", "program": "dft", "energy_above_hull_meV_per_atom": 0, "magnetic_order": "none"}, "notes_on_the_results": {"notes": ["Without the coupling, neither edge is a threefold level that lies clear of the other bands, so no split-off energy is given.", "The remaining notes are on the crystal's structure and ground state.", "In r²SCAN, a gap as narrow as this crystal's is often half the real one, or less."]}, "run_times": {"this_property": ["r²SCAN+SOC single point with band energies (28 atoms, 32 k-points, with a search for the band edges over many further k-points): 52 s on 16 vCPUs (AMD EPYC)."]}}